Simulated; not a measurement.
{"formula": "LaN2", "space_group": "C2/c", "property": "Bader charges", "method": {"name": "r²SCAN, with Bader's analysis of the density", "program": "our DFT code", "known_error": "In our tests on over 100 crystals, our DFT code's and VASP's mean charges of an element differed by 0.01 e in the median, and by about 0.3 e at most, in perchlorates, where our DFT code's match a calculation with all the electrons."}, "notes": ["A Bader charge is not an oxidation state: in a salt it's usually smaller, and in an alloy it also counts how the atoms share the space.", "Our own script averages the atoms' charges, and gives any maximum of the density on a bond between two like atoms of a non-metal or metalloid to those atoms.", "Electrons between the atoms, as in an electride, count as an atom's unless the density has a maximum there."], "structure": {"cell": {"a": 6.725, "b": 4.124, "c": 6.52, "beta": 103.57}, "sites": [["La", "4e", 0, 0.2091, 0.25], ["N", "8f", 0.1989, 0.3682, 0.9475]], "relaxed_in": "r²SCAN", "starting_structure": "a calculated one, made by putting other elements into a structure from the Materials Project or the Crystallography Open Database and relaxing it with the learned potential PET-OMat"}, "values": {"mean_charges_e": {"La": 1.83, "N": -0.91}, "mean_basin_volumes_Å3": {"La": 19.2, "N": 12.4}}, "ground_state": {"method": "r²SCAN", "program": "our DFT code", "energy_above_hull_meV_per_atom": 0, "magnetic_order": "none"}, "run_times": {"this_property": ["Our DFT code, r²SCAN single point with Bader charges (6 atoms, 1,014 k-points): 22 s on 4 vCPUs (AMD EPYC)."]}}